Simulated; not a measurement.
{"formula": "Mg2ZnSb2", "space_group": "P3m1", "property": "band gap", "method": {"name": "HSE06, without phonons or spin–orbit coupling, but for the values that name the coupling", "program": "dft"}, "notes": ["HSE06's band edges were sought on its k-mesh, at points where the ground state's bands lie at or near their edges, and where its own levels pointed to a narrower gap. So a place that symmetry doesn't fix is usually taken from those bands, and is only rough.", "The change that spin–orbit coupling makes to the gap is from HSE06 made self-consistent with it.", "In our tests on 16 gaps under 4 eV, HSE06 with the coupling was 0.2 eV narrower than measured on average, and it can be 1 eV narrower in an ionic crystal.", "Coordinates of k are in the reciprocal axes of the conventional cell."], "caution": "Some of these results are doubtful; see the notes after them.", "values": {"band_gap_eV": 0.25, "gap_type": "indirect", "valence_top_at": "Γ", "conduction_bottom_at": "near k = (0.42, 0, 0.37)", "least_direct_gap_eV": 1.27, "least_direct_gap_at": "Γ", "band_gap_with_spin_orbit_eV": 0.0}, "structure": {"cell": {"a": 4.437, "c": 7.246}, "sites": [["Mg", "1a", 0, 0, 0], ["Mg", "1b", "1/3", "2/3", 0.3668], ["Zn", "1c", "2/3", "1/3", 0.7526], ["Sb", "1a", 0, 0, 0.6124], ["Sb", "1c", "2/3", "1/3", 0.1493]], "relaxed_in": "r²SCAN", "starting_structure": "a calculated one from the Materials Project"}, "ground_state": {"method": "r²SCAN", "program": "dft", "energy_above_hull_meV_per_atom": 19, "band_gap_eV": 0.17, "band_gap_with_spin_orbit_eV": 0.0, "magnetic_order": "none"}, "notes_on_the_results": {"notes": ["With the coupling, any gap is under 0.05 eV.", "The remaining notes are on the crystal's structure and ground state.", "Learned potentials relaxed some other structures of this formula and put them higher, and DFT didn't calculate them, so one may still be lower."], "on_the_method": {"known_error": "In our tests on 27 semiconductors to which it gave under 1 eV, HSE06 missed the measured gap by 0.2 eV on average."}}, "run_times": {"this_property": ["HSE06 single point with band energies, 2 runs (5 atoms): 10 s (36 k-points, bands at 1 k-point) and 23 s (144 k-points, bands at 2 k-points) on 16 vCPUs (AMD EPYC).", "HSE06+SOC single point with band energies, 2 runs (5 atoms, bands at 1 k-point): 54 s (36 k-points) and 2.9 min (144 k-points) on 16 vCPUs (AMD EPYC).", "Together these used 70 vCPU-minutes."]}}